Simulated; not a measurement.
{"formula": "Ra2NiN2", "space_group": "I4/mmm", "property": "relaxed structure and formation energy", "method": {"name": "r²SCAN", "program": "dft", "known_error": "On compounds other than oxides and halides in our tests, it missed measured formation enthalpies by 0.06 eV per atom and volumes by 1.6% on average."}, "notes": ["DFT took every step of the relaxation. No distortion of lower symmetry was looked for, except any that an order of spins or orbitals brings, so the crystal may be unstable against one.", "The values with spin–orbit coupling rest on a further run, with no atom moved and the spins started along c. All the others leave it out.", "The hull is built from a list of measured and predicted phases of these elements, in the same method. Most of those were relaxed by a learned potential and then loosely by DFT, which in a few left the potential's cell as it was.", "In our tests the cohesive energies of 22 transition metals missed by 0.4 eV per atom on average, and a compound carries its elements' errors in proportion.", "The formation energy is relative to bcc Ra, ferromagnetic fcc Ni and N₂ molecules.", "Our list of phases has no other structure of this formula, so none was compared.", "Nearly all the compounds of Ra from which the hull is built are copies of like elements' compounds, so a missing competing phase is likelier than usual.", "Radium has no stable isotope, so this crystal is radioactive.", "Its gap is called direct or indirect in the zone of the magnetic cell, which is twice as large as the crystal's primitive cell and folds its bands.", "r²SCAN can choose the wrong magnetic order, or give one to a crystal that really has none."], "caution": "Some of these results are doubtful; see the notes after them.", "values": {"formation_energy_eV_per_atom": -0.464, "energy_above_hull_meV_per_atom": 0, "cohesive_energy_eV_per_atom": 3.9, "band_gap_eV": 1.1, "gap_is_direct": true, "least_direct_gap_eV": 1.1, "density_g_per_cm3": 7.7, "volume_Å3_per_atom": 23.25, "magnetic_order": "antiferromagnetic", "kind_of_order_is_decided_in_this_method": false, "net_moment_μB_per_formula_unit": 0.0, "formation_energy_with_spin_orbit_eV_per_atom": -0.469, "band_gap_with_spin_orbit_eV": 1.11, "dimensions_of_bonding": 3, "is_polar": false, "nearest_neighbours_Å": {"Ni–N": 1.74, "Ra–N": 2.91}, "neighbours": {"Ra": "5 N (1 at 2.91 and 4 at 2.98 Å) [RaN₅ square pyramid]", "Ni": "2 N at 1.74 Å (180° apart)", "N": "1 Ni at 1.74 Å and 5 Ra (1 at 2.91 and 4 at 2.98 Å)"}, "shortest_distances_of_other_pairs_Å": {"Ra–Ni": 3.54, "Ra–Ra": 3.82}, "lowest_mixture_of_other_formulas": [{"formula": "RaNiN", "space_group": "Pnma", "share_of_atoms": 0.6, "formation_energy_eV_per_atom": -0.446, "structure_is_by_analogy": true}, {"formula": "RaN2", "space_group": "C2/c", "share_of_atoms": 0.2, "formation_energy_eV_per_atom": -0.538, "structure_is_by_analogy": true}, {"formula": "Ra2N", "space_group": "R-3m", "share_of_atoms": 0.2, "formation_energy_eV_per_atom": -0.375, "structure_is_by_analogy": true}], "energy_above_that_mixture_meV_per_atom": -14}, "structure": {"cell": {"a": 4.208, "c": 13.129}, "sites": [["Ra", "4e", 0, 0, 0.3544], ["Ni", "2a", 0, 0, 0], ["N", "4e", 0, 0, 0.1325]], "relaxed_in": "r²SCAN", "before_relaxation": {"source": "a calculated one, made by putting other elements into a structure from the Materials Project or the Crystallography Open Database, with its cell estimated from like compounds, by learned potentials and a fit to DFT's volumes", "space_group": "I4/mmm", "cell": {"a": 4.192, "c": 13.046}, "sites": [["Ra", "4e", 0, 0, 0.3545], ["Ni", "2a", 0, 0, 0], ["N", "4e", 0, 0, 0.1365]]}}, "notes_on_the_results": {"notes": ["Through its 5 N, Ra shares edges with 8 Ra, and corners with 4 Ra (Ra–N–Ra 173°). That count leaves out Ni.", "The relaxed crystal is itself among the listed phases, one built by analogy with a form of Ba₂NiN₂.", "The magnetic order is undecided, since the states that were compared may fill their orbitals differently.", "Without a U, the gap in r²SCAN of a compound with moments on an open d shell can be several times too narrow."]}, "run_times": {"relaxation_and_ground_state": ["r²SCAN single point, 10 runs: from 9 s (5 atoms, 147 k-points, light settings) to 58 s (10 atoms, 128 k-points, spin-polarised, light settings) on 4 vCPUs (Intel Xeon), summing to 4.8 min.", "r²SCAN single point, 2 runs (10 atoms, spin-polarised): 24 s (200 k-points) and 26 s (144 k-points, light settings) on 16 vCPUs (Intel Xeon).", "r²SCAN relaxation (5 atoms, 147 k-points, spin-polarised, 6 steps): 68 s on 4 vCPUs (Intel Xeon).", "r²SCAN relaxation (10 atoms, 36 k-points, spin-polarised, 8 steps): 49 s on 16 vCPUs (Intel Xeon).", "r²SCAN single point with band energies, 3 runs (10 atoms, 200 k-points, spin-polarised): from 27 s (bands at 24 k-points) to 39 s (bands at 99 k-points) on 16 vCPUs (Intel Xeon), summing to 93 s.", "r²SCAN single point with band energies (10 atoms, 30 k-points, bands at 11 k-points, spin-polarised): 57 s on 4 vCPUs (Intel Xeon).", "r²SCAN+SOC single point with band energies (10 atoms, 30 k-points, bands at 11 k-points): 85 s on 16 vCPUs (Intel Xeon).", "Together these used 1.7 vCPU-hours."]}}